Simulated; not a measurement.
{"formula": "K4Y3ScO8", "space_group": "R-3m", "property": "electric field gradients and quadrupole couplings", "method": {"name": "r²SCAN", "program": "dft", "known_error": "In our tests on 74 crystals, 83 quadrupole couplings of various elements lay typically 10% from the measured ones, and within 25% four times in five, though small ones can be far off."}, "notes": ["The gradients are for atoms at rest. Vzz is the tensor's principal value of largest size. A coupling is the size of eQVzz/h, for the isotope's tabulated quadrupole moment Q (Stone, IAEA, INDC(NDS)-0833, 2021). A site's number counts its element's sites in the structure's order.", "The remaining notes are on the crystal's structure and ground state.", "The gap in r²SCAN is typically 20 to 30% too narrow, by our tests."], "values": {"sites": {"K1": {"Vzz_1e21_V_per_m2": -3.63, "asymmetry": 0.0, "isotope": "39K", "quadrupole_coupling_size_MHz": 5.3, "highest_NQR_line_MHz": 2.65}, "K2": {"Vzz_1e21_V_per_m2": -4.9, "asymmetry": 0.18, "isotope": "39K", "quadrupole_coupling_size_MHz": 7.15, "highest_NQR_line_MHz": 3.59}, "Y": {"Vzz_1e21_V_per_m2": 9.43, "asymmetry": 0.2}, "Sc": {"Vzz_1e21_V_per_m2": 2.47, "asymmetry": 0.0, "Vzz_axis": "along c", "isotope": "45Sc", "quadrupole_coupling_size_MHz": 13.1, "highest_NQR_line_MHz": 2.81}, "O1": {"Vzz_1e21_V_per_m2": 0.88, "asymmetry": 0.0, "isotope": "17O", "quadrupole_coupling_size_MHz": 0.543, "highest_NQR_line_MHz": 0.163}, "O2": {"Vzz_1e21_V_per_m2": 1.63, "asymmetry": 0.3, "isotope": "17O", "quadrupole_coupling_size_MHz": 1.01, "highest_NQR_line_MHz": 0.297}}}, "structure": {"cell": {"a": 6.796, "c": 18.522}, "sites": [["K", "3a", 0, 0, 0], ["K", "9e", 0.5, 0, 0], ["Y", "9d", 0.5, 0, 0.5], ["Sc", "3b", 0, 0, 0.5], ["O", "6c", 0, 0, 0.2291], ["O", "18h", 0.1604, 0.8396, 0.561]], "relaxed_in": "r²SCAN", "starting_structure": "a calculated one from the Alexandria database"}, "ground_state": {"method": "r²SCAN", "program": "dft", "energy_above_hull_meV_per_atom": 17, "magnetic_order": "none"}, "run_times": {"this_property": ["r²SCAN single point with electric field gradients (16 atoms, 196 k-points): 18 s on 4 vCPUs (Intel Xeon)."]}}